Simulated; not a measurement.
{"formula": "Ca3AlAs3", "space_group": "Pnma", "property": "Seebeck coefficient against doping and temperature", "of": {"carriers": "holes"}, "method": {"name": "Boltzmann equation at a constant relaxation time, on HSE06's bands with spin–orbit coupling, as our own script fitted them to its levels and r²SCAN's", "program": "The DFT code and BoltzTraP2 26.3.1", "known_error": "In our only tests with gaps over 1 eV in r²SCAN, on three oxides and TiCoSb, whose gaps reach 2.2 eV, it fell short of all 14 measured coefficients, typically by a third. Our checks add no k-points between the lines that a note describes, so a value can occasionally be off by several times what they show, above all where many bands cross near an edge, as in a supercell."}, "notes": ["Each mass is that of one parabolic band with as many holes and the same conductivity or Seebeck coefficient.", "The values without an axis are for grains of all orientations side by side.", "While one sign of carrier conducts, the coefficient depends on how the relaxation time changes with energy, and not on its length. The second set of values has scattering in proportion to the density of states, which in doped crystals missed measurements by more, nearly always falling short, and sometimes had the wrong sign.", "Doping only moves the Fermi level in the static crystal's bands, which is crude at 10²¹ per cm³. Phonon drag and polarons are left out, and whether the crystal can be so doped or so heated isn't calculated."], "caution": "The crystal's structure or ground state is in some doubt; see the notes after the results.", "structure": {"cell": {"a": 12.234, "b": 4.194, "c": 13.418}, "sites": [["Ca", "4c", 0.0678, 0.25, 0.1061], ["Ca", "4c", 0.2725, 0.25, 0.2876], ["Ca", "4c", 0.3526, 0.25, 1.0001], ["Al", "4c", 0.0597, 0.25, 0.7026], ["As", "4c", 0.0416, 0.25, 0.351], ["As", "4c", 0.1022, 0.25, 0.8847], ["As", "4c", 0.2452, 0.25, 0.6251]], "relaxed_in": "r²SCAN", "starting_structure": "a calculated one from the Materials Project"}, "values": {"net_doping_per_cm3": [1e+18, 1e+19, 1e+20, 1e+21], "seebeck_coefficient_microvolt_per_K": {"300 K": [411, 228, 106, 24], "600 K": [546, 351, 180, 63], "900 K": [619, 425, 239, 101]}, "seebeck_coefficient_with_scattering_by_density_of_states_microvolt_per_K": {"300 K": [328, 143, 35, -12], "600 K": [444, 250, 88, -4], "900 K": [514, 322, 140, 14]}, "seebeck_coefficient_by_axis_microvolt_per_K": {"a": {"300 K": [443, 258, 121, -15], "600 K": [561, 365, 181, 13], "900 K": [609, 413, 220, 43]}, "b": {"300 K": [405, 221, 105, 48], "600 K": [552, 359, 195, 92], "900 K": [642, 449, 267, 130]}, "c": {"300 K": [404, 220, 99, -12], "600 K": [527, 332, 157, 20], "900 K": [590, 393, 204, 57]}}, "conductivity_over_relaxation_time_1e18_per_ohm_m_s": {"300 K": [0.048, 0.44, 3.3, 16], "600 K": [0.033, 0.33, 2.8, 15], "900 K": [0.025, 0.25, 2.3, 14]}, "conductivity_over_relaxation_time_by_axis_1e18_per_ohm_m_s": {"a": {"300 K": [0.025, 0.24, 2.3, 9.2], "600 K": [0.021, 0.21, 2.0, 8.5], "900 K": [0.016, 0.16, 1.5, 7.4]}, "b": {"300 K": [0.066, 0.6, 4.2, 29], "600 K": [0.045, 0.44, 3.8, 28], "900 K": [0.036, 0.36, 3.4, 27]}, "c": {"300 K": [0.052, 0.48, 3.3, 9.0], "600 K": [0.033, 0.32, 2.7, 9.0], "900 K": [0.022, 0.22, 1.9, 8.4]}}, "undoped_seebeck_coefficient_microvolt_per_K": {"600 K": -519, "900 K": -446}, "undoped_seebeck_coefficient_with_scattering_by_density_of_states_microvolt_per_K": {"600 K": -688, "900 K": -596}, "undoped_seebeck_coefficient_by_axis_microvolt_per_K": {"a": {"600 K": -381, "900 K": -336}, "b": {"600 K": -755, "900 K": -577}, "c": {"600 K": 351, "900 K": 107}}, "undoped_conductivity_over_relaxation_time_1e18_per_ohm_m_s": {"600 K": 1.9e-05, "900 K": 0.0022}, "undoped_conductivity_over_relaxation_time_by_axis_1e18_per_ohm_m_s": {"a": {"600 K": 1e-05, "900 K": 0.0012}, "b": {"600 K": 3.8e-05, "900 K": 0.0046}, "c": {"600 K": 8.6e-06, "900 K": 0.00086}}, "undoped_carriers_of_each_sign_per_cm3": {"600 K": 160000000000000.0, "900 K": 2.1e+16}, "fermi_level_below_the_valence_band_top_eV": {"300 K": [-0.06, 0.01, 0.11, 0.31], "600 K": [-0.19, -0.07, 0.07, 0.3], "900 K": [-0.36, -0.18, 0.01, 0.27]}, "conductivity_mass_in_electron_masses": {"300 K": [0.59, 0.64, 0.85, 1.8], "600 K": [0.85, 0.87, 1.0, 1.8], "900 K": [1.1, 1.1, 1.2, 2.0]}, "seebeck_mass_in_electron_masses": {"300 K": [0.53, 0.56, 0.84, 0.8], "600 K": [0.75, 0.76, 0.87, 1.1], "900 K": [0.9, 0.91, 0.96, 1.2]}, "highest_power_factor_over_relaxation_time_1e10_W_per_m_K2_s": {"300 K": 3.9, "600 K": 9.6, "900 K": 16}, "doping_at_that_power_factor_per_cm3": {"300 K": 2e+20, "600 K": 2e+20, "900 K": 4e+20}, "seebeck_coefficient_at_that_power_factor_microvolt_per_K": {"300 K": 91, "600 K": 146, "900 K": 152}, "with_a_coefficient_of_at_least_100_microvolt_per_K": {"highest_power_factor_over_relaxation_time_1e10_W_per_m_K2_s": {"300 K": 3.8}, "doping_at_that_power_factor_per_cm3": {"300 K": 1e+20}, "seebeck_coefficient_at_that_power_factor_microvolt_per_K": {"300 K": 101}}, "gap_of_these_bands_eV": 1.26}, "ground_state": {"method": "r²SCAN", "program": "dft", "energy_above_hull_meV_per_atom": 0, "magnetic_order": "none"}, "notes_on_the_results": {"notes": ["The bands are r²SCAN's, corrected by a fit to HSE06's own levels at 34 k-points. Near the edges the fit misses a point that is left out of it by about 2 meV, on average.", "The bands have a gap of 1.26 eV, against a gap of 1.01 eV in r²SCAN with spin–orbit coupling.", "The sums count the calculated bands' states within 1.2 eV of the band edges, with BoltzTraP2's limit on the Fermi function's argument (fd._FD_XMAX) set to 60. For the second set, our script finds the mean squared velocity at each energy in bins of 0.005 meV, on up to eight randomly shifted k-meshes.", "BoltzTraP2 interpolated the bands from 212 k-points that symmetry leaves distinct, and misses further points near the edges by about 2 meV. The crystal's lattice planes lie up to 13.4 Å apart, so each k-point near a band edge was put on a line of 12 across the zone, at right angles to those planes. As a check, the sums were repeated with lines of half as many, and with a Fourier series that is smoother from one line to the next, each time with other random shifts. That changes the given tables of Seebeck coefficients and conductivities by 5% or less, with a coefficient's size taken as at least 86 μV/K and at most 500.", "The undoped values hang on the gap, and the coefficient above all on the assumption that electrons and holes have the same relaxation time. At 600 and 900 K they hold only for a perfect crystal, since a real one's defects can outnumber so few carriers. At 300 K so few carriers cross the gap that they aren't given.", "The highest power factor is sought among the dopings of 10¹⁷ to 10²¹ per cm³ that give the coefficient the carriers' own sign, and leave the Fermi level within 0.5 eV of the gap. At 300 K its coefficient is under 100 μV/K in size, so the carriers' own conduction of heat would leave a poor thermoelectric.", "The remaining notes are on the crystal's structure and ground state.", "Learned potentials relaxed some other structures of this formula and put them higher, and DFT didn't calculate them, so one may still be lower.", "At its size, the gap in r²SCAN is typically 20 to 40% too narrow, by our tests, and can be under half the real one."]}, "run_times": {"this_property": ["r²SCAN+SOC single point with band energies, 6 runs (28 atoms, 12 k-points): from 29 s (bands at 4 k-points) to 2.7 min (bands at 27 k-points) on 16 vCPUs (Intel Xeon), summing to 10 min.", "Gaussian-process model of a hybrid's correction to the bands, 3 runs: 1 to 2 s each on 4 vCPUs (AMD EPYC), summing to 5 s.", "HSE06+SOC single point with band energies, 5 runs (28 atoms, 6 k-points, bands at 6 k-points, light settings): 1.9 to 5.9 min each on 32 vCPUs, summing to 18 min.", "r²SCAN+SOC single point with band energies, 2 runs (28 atoms, 12 k-points, bands at 40 k-points): 1.9 to 3.4 min each on 16 vCPUs (Intel Xeon).", "BoltzTraP2, band interpolation and Boltzmann transport, 3 runs (28 atoms, 21 bands): from 14 s to 16 s (both of those: 212 irreducible k-points) on 4 vCPUs (AMD EPYC), summing to 45 s.", "Together these used 14 vCPU-hours."]}}